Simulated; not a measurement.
{"material": "NbAu₂ on diamond(001)", "family": "contacts to diamond", "design": {"semiconductor": "diamond", "face": "(001)", "contact": "NbAu2", "termination": null}, "name": "NbAu₂ on diamond(001)", "semiconductor": "diamond", "semiconductor_face": "(001)", "contact": "NbAu2", "contact_structure": "relaxed from COD 1510446", "contact_space_group": "P6/mmm", "spin": "none, so any magnetic order is left out", "terminating_element": null, "segregated_element": null, "method": "Periodic cells of alternating semiconductor and contact, each with two interfaces and its own orientation of the contact, which takes the strain. The learned potential PET-MAD chose each cell's endings and arrangement. Our DFT code then relaxed all but the semiconductor's middle in r²SCAN (PAW, 480 eV). A barrier joins r²SCAN's Fermi level to the bulk's HSE06 band edges through the electrostatic potential in that middle, with spin–orbit coupling in the valence edge. It and the interface energy are means of the cell's two interfaces. The interface energy is against the bulk semiconductor and the strained contact, whose strain energy is the learned potential's, at the chemical potentials given, which are in the middle of any range that is left free, and against the pure element for any added atoms. That with no reservoir has each cell at the potentials that favour it least, of those that the two crystals allow. A relaxation has settled once its forces are under 0.12 eV/Å and the next step promises under 0.03 eV, or once they are under 0.35 eV/Å and two steps have gained under 0.03 eV.", "check_against_measurements": {"summary": "This method failed its comparison with measurements on such contacts. Against published hole barriers of 38 contacts on bare or terminated diamond, it was 0.62 eV off (root mean square), and 0.31 eV too high on average. The difference between two contacts or terminations was 0.66 eV off, which ties with the 0.67 eV of predicting none. Compounds and interface energies are unchecked. That comparison came before terminated faces were made to keep their order, and a rerun of most of those cases was no better. The calculated gap is 5.30 eV, against a measured 5.47 (as quoted by Baumann and Nemanich, Journal of Applied Physics 83, 2072, 1998). So these values are this method's, and aren't known to be a real contact's.", "properties": {}}, "notes": ["with one cell, the barrier is that of the arrangement found, and another search could give a different one", "every interface is clean and at 0 K; the search lets the outer 3 to 4 Å of each crystal mix, which for a reactive metal can take up most or all of the contact, as that may be only 11 Å thick", "the search is short and can miss the lowest arrangement, and the barriers have no image lowering or band bending", "the k-mesh is shifted to leave out the zone's centre, so states at a band's very edge aren't sampled; a negative barrier means that the Fermi level lies in the band, and its size is rough", "VASP supplied the band edges' small steps from the k-mesh to the true extrema, and the spin–orbit shift"], "electron_barrier_eV": 4.08, "hole_barrier_eV": 1.22, "hse06_band_gap_eV": 5.3, "interface_energy_J_per_m2": 3.99, "interface_energy_with_no_reservoir_J_per_m2": 4.15, "values_are": "means over the cells", "cells_without_a_result": 0, "barrier_standard_error_eV": 0.25, "barrier_standard_error_is": "from the difference between a cell's two interfaces", "chemical_potentials_against_the_elements_eV": {"C": 0.0, "Nb": -0.25, "Au": -0.13}, "cells": [{"contact_face": "(10-10)", "contact_strains_percent": [6.6, -6.9], "area_angstrom2": 25.4, "formula": "C75Au12Nb8", "electron_barrier_eV": 4.08, "hole_barrier_eV": 1.22, "interface_energy_J_per_m2": 3.99, "rough_electron_barriers_at_the_semiconductors_upper_and_lower_faces_from_the_field_in_its_middle_eV": [4.33, 3.83], "k_mesh": [6, 6, 1], "largest_force_eV_per_angstrom": 0.233, "relaxation_settled": true, "thickest_mixed_layer_angstrom": 0.0, "contact_atoms": 20, "contact_atoms_over_3.6_angstrom_from_the_semiconductors": 12, "structure_from_the_learned_potential": {"lattice_angstrom": [[-5.035, 0.0, 0.0], [-2.518, -5.035, 0.0], [-1.373, 1.403, 30.812]], "species": ["Au", "Au", "Au", "Au", "Nb", "Nb", "C", "C", "C", "C", "C", "C", "C", "C", "C", "C", "C", "C", "C", "C", "C", "C", "C", "C", "C", "C", "C", "C", "C", "C", "C", "C", "C", "C", "C", "C", "C", "C", "C", "C", "C", "C", "C", "C", "C", "C", "C", "C", "C", "C", "C", "C", "C", "C", "C", "C", "C", "C", "C", "C", "C", "C", "C", "C", "C", "C", "C", "C", "C", "C", "C", "C", "C", "C", "C", "C", "C", "C", "C", "C", "C", "Nb", "Nb", "Au", "Au", "Au", "Au", "Nb", "Nb", "Au", "Au", "Au", "Au", "Nb", "Nb"], "cartesian_positions_angstrom": [[-3.748, -0.425, -12.592], [-2.624, -3.052, -12.151], [-1.007, -1.016, -11.135], [-5.026, -3.654, -10.819], [-3.538, -1.264, -9.815], [-2.542, -3.835, -9.304], [-1.426, -1.24, -8.907], [-1.256, -2.466, -8.04], [-1.277, -0.046, -8.003], [-3.776, -0.123, -7.984], [-3.752, -2.433, -7.989], [-5.029, -2.531, -7.181], [-5.044, -5.009, -7.148], [-5.034, -0.018, -7.132], [-2.514, -2.51, -7.122], [-5.044, -3.772, -6.248], [-5.038, -1.28, -6.219], [-2.512, -3.774, -6.223], [-2.511, -1.246, -6.212], [-6.294, -3.773, -5.344], [-3.776, -1.259, -5.34], [-3.779, -3.776, -5.35], [-1.256, -1.264, -5.338], [-3.778, 0.001, -4.453], [-1.257, -0.002, -4.453], [-3.779, -2.516, -4.453], [-6.295, -2.52, -4.448], [-2.518, -5.036, -3.561], [-5.036, -5.036, -3.561], [-5.036, -2.518, -3.561], [-2.518, -2.518, -3.561], [-2.518, -3.777, -2.67], [-5.036, -3.777, -2.67], [-5.036, -1.259, -2.67], [-2.518, -1.259, -2.67], [-3.777, -1.259, -1.78], [-1.259, -1.259, -1.78], [-3.777, -3.777, -1.78], [-6.294, -3.777, -1.78], [-6.294, -5.036, -0.89], [-3.777, -5.036, -0.89], [-3.777, -2.518, -0.89], [-1.259, -2.518, -0.89], [-2.518, -2.518, 0.0], [-5.036, -2.518, 0.0], [-2.518, -5.036, 0.0], [-2.518, 0.0, 0.0], [-2.518, -1.259, 0.89], [-5.036, -1.259, 0.89], [-2.518, -3.777, 0.89], [-5.036, -3.777, 0.89], [-6.294, -3.777, 1.78], [-3.777, -3.777, 1.78], [-3.777, -1.259, 1.78], [-1.259, -1.259, 1.78], [-1.259, -2.518, 2.67], [-3.777, -2.518, 2.67], [-3.777, 0.0, 2.67], [-1.259, 0.0, 2.67], [-5.036, -5.036, 3.561], [-2.518, -5.036, 3.561], [-2.518, -2.518, 3.561], [-5.036, -2.518, 3.561], [-2.523, -1.252, 4.449], [-5.04, -3.783, 4.451], [-5.042, -1.252, 4.456], [-2.523, -3.785, 4.454], [-6.294, -3.784, 5.335], [-1.271, -1.252, 5.336], [-3.785, -3.778, 5.34], [-3.778, -1.26, 5.341], [-1.266, -2.516, 6.202], [-3.788, -2.522, 6.239], [-3.802, -5.018, 6.264], [-3.767, -0.016, 6.271], [-5.047, -2.476, 7.078], [-2.524, -2.554, 7.074], [-5.039, -5.036, 7.146], [-5.045, 0.008, 7.178], [-5.185, -1.305, 7.973], [-2.394, -3.718, 7.979], [-2.089, -1.371, 8.887], [-5.479, -3.689, 8.88], [-3.018, -3.752, 10.174], [-4.555, -1.3, 10.138], [-5.055, -5.062, 11.463], [-1.243, -2.531, 11.802], [-3.737, -2.457, 12.961], [-2.558, -5.039, 12.795], [-5.139, -4.753, 14.19], [-1.166, -2.125, 14.526], [-3.85, -1.576, 15.871], [-2.754, -4.184, 15.472], [-5.203, -3.884, 16.947], [-1.43, -1.361, 17.233]]}, "structure_relaxed_in_r2scan": {"lattice_angstrom": [[-5.035, 0.0, 0.0], [-2.518, -5.035, 0.0], [-1.39, 1.554, 30.839]], "species": ["Au", "Au", "Au", "Au", "Nb", "Nb", "C", "C", "C", "C", "C", "C", "C", "C", "C", "C", "C", "C", "C", "C", "C", "C", "C", "C", "C", "C", "C", "C", "C", "C", "C", "C", "C", "C", "C", "C", "C", "C", "C", "C", "C", "C", "C", "C", "C", "C", "C", "C", "C", "C", "C", "C", "C", "C", "C", "C", "C", "C", "C", "C", "C", "C", "C", "C", "C", "C", "C", "C", "C", "C", "C", "C", "C", "C", "C", "C", "C", "C", "C", "C", "C", "Nb", "Nb", "Au", "Au", "Au", "Au", "Nb", "Nb", "Au", "Au", "Au", "Au", "Nb", "Nb"], "cartesian_positions_angstrom": [[-3.775, -0.296, -12.579], [-2.597, -2.905, -12.204], [-0.973, -0.919, -11.078], [-5.002, -3.542, -10.872], [-3.495, -1.2, -9.841], [-2.629, -3.763, -9.272], [-1.439, -1.221, -8.889], [-1.264, -2.464, -8.043], [-1.277, -0.034, -7.996], [-3.771, -0.152, -7.978], [-3.766, -2.432, -7.98], [-5.039, -2.523, -7.177], [-5.045, -5.015, -7.135], [-5.036, -0.027, -7.126], [-2.512, -2.506, -7.117], [-5.041, -3.767, -6.246], [-5.04, -1.282, -6.216], [-2.512, -3.779, -6.224], [-2.512, -1.245, -6.208], [-6.291, -3.776, -5.345], [-3.776, -1.266, -5.34], [-3.779, -3.775, -5.35], [-1.259, -1.259, -5.335], [-3.776, -0.001, -4.45], [-1.26, 0.003, -4.45], [-3.777, -2.521, -4.449], [-6.294, -2.52, -4.449], [-2.518, -5.036, -3.561], [-5.036, -5.036, -3.561], [-5.036, -2.518, -3.561], [-2.518, -2.518, -3.561], [-2.518, -3.777, -2.67], [-5.036, -3.777, -2.67], [-5.036, -1.259, -2.67], [-2.518, -1.259, -2.67], [-3.777, -1.259, -1.78], [-1.259, -1.259, -1.78], [-3.777, -3.777, -1.78], [-6.294, -3.777, -1.78], [-6.294, -5.036, -0.89], [-3.777, -5.036, -0.89], [-3.777, -2.518, -0.89], [-1.259, -2.518, -0.89], [-2.518, -2.518, 0.0], [-5.036, -2.518, 0.0], [-2.518, -5.036, 0.0], [-2.518, 0.0, 0.0], [-2.518, -1.259, 0.89], [-5.036, -1.259, 0.89], [-2.518, -3.777, 0.89], [-5.036, -3.777, 0.89], [-6.294, -3.777, 1.78], [-3.777, -3.777, 1.78], [-3.777, -1.259, 1.78], [-1.259, -1.259, 1.78], [-1.259, -2.518, 2.67], [-3.777, -2.518, 2.67], [-3.777, 0.0, 2.67], [-1.259, 0.0, 2.67], [-5.036, -5.036, 3.561], [-2.518, -5.036, 3.561], [-2.518, -2.518, 3.561], [-5.036, -2.518, 3.561], [-2.523, -1.253, 4.451], [-5.037, -3.782, 4.449], [-5.037, -1.256, 4.452], [-2.521, -3.782, 4.458], [-6.288, -3.782, 5.334], [-1.261, -1.259, 5.334], [-3.787, -3.775, 5.347], [-3.781, -1.256, 5.341], [-1.259, -2.525, 6.212], [-3.786, -2.509, 6.244], [-3.782, -5.032, 6.263], [-3.759, -0.017, 6.261], [-5.054, -2.463, 7.107], [-2.52, -2.546, 7.061], [-5.029, -5.026, 7.125], [-5.015, 0.019, 7.174], [-5.206, -1.266, 7.962], [-2.37, -3.71, 8.006], [-2.015, -1.622, 8.987], [-5.321, -3.877, 8.869], [-2.961, -3.913, 10.268], [-4.485, -1.415, 10.116], [-5.004, -5.216, 11.509], [-1.15, -2.673, 11.829], [-3.678, -2.452, 13.031], [-2.477, -5.183, 12.855], [-5.065, -4.802, 14.215], [-1.127, -2.2, 14.533], [-3.88, -1.54, 15.867], [-2.755, -4.12, 15.52], [-5.216, -3.874, 16.966], [-1.457, -1.108, 17.22]]}}], "notes_on_the_results": {"notes": ["the search could add or remove atoms at the chemical potentials given, as if from a reservoir, and the interface energy includes what that gained; had the two crystals been their only source, with pure elements left over, the same cells would give 4.15 J/m², or less if those elements reacted in turn"]}, "run_times": ["structure search with the learned potential PET-MAD (95 atoms): 578 s on 16 vCPUs (AMD EPYC).", "r²SCAN relaxation in our DFT code (95 atoms): 487 s on 16 vCPUs (Intel Xeon).", "r²SCAN single point in our DFT code (95 atoms): 249 s on 16 vCPUs (Intel Xeon)."]}